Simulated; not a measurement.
{"title": "The resistivity that dilute O adds to ScSi", "method": "Plane-wave PAW DFT in our DFT code, at 570 eV with a Fermi–Dirac smearing of 0.1 eV. In a small cell of 64 sites, r²SCAN relaxed each defect from one or more shaken starts with no symmetry, and the lowest end was searched for lower electronic and magnetic states in each functional but LAK, which is run without spin, and only where r²SCAN finds no moment. A moment that gains under 0.01 eV is dropped. That form, and up to two within 0.2 eV of it, were then relaxed with their symmetry held in a large cell of 192 sites at the crystal's own lattice, which chose between them. The resistivity is that of a lone defect in the infinite metal, to all orders in the large cell's self-consistent potential (on 3×3×3 k-points), and is averaged over its equivalent sites and orientations. One at.% is one defect for each 100 of the crystal's atoms. At the Sc site, a separate search in that small cell began with the guest in holes beside the empty site, or in the place of an unlike neighbour that had moved onto it. A few of its lowest new ends were further starts, and were ranked in the large cell too. One is taken if it's lower by about 0.02 eV or more. PBEsol, RPBE and LAK take the same structure, scaled to their own volume of the crystal. It's the cold, dilute limit, with no phonons, clusters or Kondo effect, and with no spin–orbit coupling unless that is named.", "our tests": "In our r²SCAN tests on about ten symmetric defects in six good metals, a denser mesh or a smearing of 0.04 eV changed the resistivity by at most 2%, and a cell of half the size by at most 4% (or 5% for one very weak scatterer). On 28 impurities' places, about twice as many fresh starts of the same kinds found nothing lower by more than about 0.01 eV, but other kinds of start often did. The functionals' spread is no bound on the error. Every guest between the sites also had a separate search, which began with it in a host atom's place. That found a lower form for about one in twelve, all in compounds, and their records give that form or tell of it. About half of all the guests between the sites also had a wider search in VASP, which led to a form lower than ours for about 4% of them, so some of the rest probably have one too. Where H, B, C, N, O, F, P, S, Cl or Ar stands for a host atom, it was also searched from farther off that site. That found a lower form or pair at about one site in five, as their records say. Other guests had that search only in a few roomy hosts. About 600 of the searched sites also had a wider search in VASP, which led to a still lower form or pair at about 4% of them, so some of the rest probably have one too.", "lab check": "This method passed its lab check on elemental metals. The main method differed from the measured residual resistivities of 67 solutes and vacancies, in 12 elemental metals, by 30% on average, where our limit for passing is 35%. The 6 vacancies were off by a factor of 1.6 on average (5 too high), and the 12 solutes in cobalt by a factor of 1.6 on average (11 too low). The worst was a magnetic solute, too low by a factor of 4.9 in r²SCAN, but within a quarter in three other functionals. The main method differed from 6 less certain values, among them Ru's only two, by a factor of 2.3 on average. We found no measurement for Rh, Ir or a compound.", "host": {"formula": "ScSi", "structure": "CrB type", "space group": "Cmcm (63)", "a, b and c in r²SCAN, Å": [3.99, 9.893, 3.665]}, "defects": [{"defect": "O between the sites", "the added resistivity in the dilute limit, in µΩ·cm per at.%, as a mean over directions": {"r²SCAN": 27.9, "PBEsol": 26.2, "RPBE": 27.7, "LAK": 27.3}, "the methods' range, as % of their mean": 6, "that resistivity along each axis, in r²SCAN": {"a": 39.3, "b": 36.3, "c": 7.93}, "that resistivity from the small cell, in r²SCAN": {"relaxed": 27.8}, "the relaxed defect, in r²SCAN": {"nearest atoms' distances from it, Å (and those of their sites in the perfect crystal)": ["2 Sc at 2.11 (2.18)", "2 Sc at 2.11 (2.25)", "2 Si at 2.52 (2.34)"], "largest move of a host atom, Å": 0.18, "swelling of the crystal at a fixed number of sites, Å³, from the stress": 6.3, "Bader charge, e": -1.39, "host atoms' median Bader charges, e": {"Sc": 1.47, "Si": -1.47}}, "search": {"starts": 7, "of which ended in this form": 3, "next lowest ends, in r²SCAN": [{"eV higher, in the small cell": 0.96, "nearest atoms": {"Si": 1, "Sc": 2}, "shortest distance, Å": 1.7}, {"eV higher, in the small cell": 1.96, "nearest atoms": {"Si": 2, "Sc": 2}, "shortest distance, Å": 1.75}]}}, {"defect": "O in a hole 2.9 Å from a vacancy on the Sc site", "the added resistivity in the dilute limit, in µΩ·cm per at.%, as a mean over directions": {"r²SCAN": 67.8, "PBEsol": 65.4, "RPBE": 67.2, "LAK": 64.9}, "the methods' range, as % of their mean": 4, "that resistivity along each axis, in r²SCAN": {"a": 102.0, "b": 85.6, "c": 15.9}, "that resistivity from the small cell, in r²SCAN": {"relaxed": 68.1, "with the host's atoms left on their sites": 65.6}, "the relaxed defect, in r²SCAN": {"nearest atoms' distances from it, Å (and those of their sites in the perfect crystal)": ["1 Si at 1.80 (1.71)", "1 Sc at 2.05 (2.06)", "2 Sc at 2.09 (2.15)"], "largest move of a host atom, Å": 0.17, "distance from the site's middle, Å": 2.9, "swelling of the crystal at a fixed number of sites, Å³, from the stress": 6.5, "Bader charge, e": -1.55, "host atoms' median Bader charges, e": {"Sc": 1.47, "Si": -1.47}}, "search": {"starts": 8, "of which ended in this form": 1, "next lowest ends, in r²SCAN": [{"eV higher, in the large cell": 0.08, "nearest atoms": {"Si": 1, "Sc": 3}, "shortest distance, Å": 1.85}, {"eV higher, in the large cell": 0.11, "nearest atoms": {"Sc": 3, "Si": 2}, "shortest distance, Å": 2.01}, {"eV higher, in the small cell": 0.5, "nearest atoms": {"Si": 1, "Sc": 2}, "shortest distance, Å": 1.69}]}}, {"defect": "O bound to a vacancy on the Si site", "the added resistivity in the dilute limit, in µΩ·cm per at.%, as a mean over directions": {"r²SCAN": 49.5, "PBEsol": 47.0, "RPBE": 48.8, "LAK": 48.4}, "the methods' range, as % of their mean": 5, "that resistivity along each axis, in r²SCAN": {"a": 84.9, "b": 50.5, "c": 13.1}, "that resistivity from the small cell, in r²SCAN": {"relaxed": 51.5, "with the host's atoms left on their sites": 47.7}, "the relaxed defect, in r²SCAN": {"nearest atoms' distances from it, Å (and those of their sites in the perfect crystal)": ["1 Sc at 1.96 (1.92)", "2 Sc at 2.07 (2.32)"], "largest move of a host atom, Å": 0.26, "distance from the site's middle, Å": 1.14, "swelling of the crystal at a fixed number of sites, Å³, from the stress": -0.1, "Bader charge, e": -1.38, "host atoms' median Bader charges, e": {"Sc": 1.47, "Si": -1.47}}, "search": {"starts": 6, "of which ended in this form": 4, "next lowest ends, in r²SCAN": [{"eV higher, in the large cell": 0.03, "nearest atoms": {"Sc": 3}, "shortest distance, Å": 1.95}]}, "doubts": ["Some of these results are doubtful; see the notes after them."], "notes_on_the_results": {"doubts": ["Another form lies within 0.04 eV, and may be the real one."]}}], "where it sits": {"about": "Each place's energy over the lowest one's, in eV, with any host atom that it replaces returned to the crystal. Vibrations are left out, and this doesn't say how much dissolves. The energies depend on the host's chemical potentials, and are given at the two outer bounds, where one of its own point defects costs nothing. A compound that forms a second phase first can stop an eV or more short of either. A functional is left out if those defects lack it, or if in it they would form by themselves. A place that is lowest at both bounds is lowest at any composition, and otherwise these don't settle it.", "at the bound that is rich in Sc": {"between the sites": {"r²SCAN": 1.4, "PBEsol": 1.09, "RPBE": 1.34}, "in a hole 2.9 Å from a vacancy on the Sc site": {"r²SCAN": 5.73, "PBEsol": 5.61, "RPBE": 5.32}, "bound to a vacancy on the Si site": {"r²SCAN": 0.0, "PBEsol": 0.0, "RPBE": 0.0}}, "at the bound that is rich in Si": {"between the sites": {"r²SCAN": 0.0, "PBEsol": 0.0, "RPBE": 0.0}, "in a hole 2.9 Å from a vacancy on the Sc site": {"r²SCAN": 0.74, "PBEsol": 1.12, "RPBE": 0.72}, "bound to a vacancy on the Si site": {"r²SCAN": 2.19, "PBEsol": 2.31, "RPBE": 1.91}}, "halfway between those": {"between the sites": {"r²SCAN": 0.0, "PBEsol": 0.0, "RPBE": 0.0}, "in a hole 2.9 Å from a vacancy on the Sc site": {"r²SCAN": 2.54, "PBEsol": 2.82, "RPBE": 2.35}, "bound to a vacancy on the Si site": {"r²SCAN": 0.4, "PBEsol": 0.61, "RPBE": 0.29}}}, "series": ["The resistivity of O between the sites in conductors for wiring", "The resistivity of foreign atoms between the sites of ScSi", "The resistivity of O in place of an atom in conductors for wiring", "The resistivity of foreign atoms on the Sc site of ScSi", "The resistivity of foreign atoms on the Si site of ScSi"], "structures, in r²SCAN": {"crystal": {"primitive vectors, Å": [[0.0, 0.0, -3.6655], [-3.9902, 0.0, 0.0], [-1.9951, 4.9464, 0.0]], "atoms, Å": ["Sc -1.9951 3.5712 -2.7491", "Sc -3.9902 1.3752 -0.9164", "Si -1.9951 0.7974 -2.7491", "Si -3.9902 4.149 -0.9164"], "supercell, in primitive vectors": [[0, -4, 0], [3, 1, 2], [-3, 1, 2]]}, "O between the sites": {"place in the crystal, Å": [-1.995, 2.257, -0.916], "nearest atoms, from there": ["O 0 0 0", "Sc 1.95 -0.816 0", "Sc -1.95 -0.816 0", "Sc 0 1.268 -1.693", "Sc 0 1.268 1.693", "Si 0 -1.609 -1.939", "Si 0 -1.609 1.939", "Si 2.102 2.026 0", "Si -2.102 2.026 0", "Si 0 -3.108 0", "Sc 0 4.074 0", "Sc 1.984 -0.887 -3.657", "Sc -1.984 -0.887 -3.657", "Sc 1.984 -0.887 3.657", "Sc -1.984 -0.887 3.657", "Si 2.006 3.528 1.85", "Si -2.006 3.528 1.85", "Si 2.006 3.528 -1.85", "Si -2.006 3.528 -1.85", "Sc 1.998 -3.64 1.836", "Sc -1.998 -3.64 1.836", "Sc 1.998 -3.64 -1.836", "Sc -1.998 -3.64 -1.836", "Si 1.986 1.887 -3.643", "Si -1.986 1.887 -3.643", "Si 1.986 1.887 3.643", "Si -1.986 1.887 3.643"]}, "O in a hole 2.9 Å from a vacancy on the Sc site": {"place of the site that lost its atom, Å": [-1.995, 3.571, -2.749], "nearest atoms, from there": ["Si 1.947 0.604 1.799", "Si -1.947 0.604 1.799", "Si 2.01 0.687 -1.801", "Si -2.01 0.687 -1.801", "O 0 -1.625 -2.4", "Si 0 -2.926 0.075", "Si 2.008 2.204 0.019", "Si -2.008 2.204 0.019", "Sc 0 2.732 -1.816", "Sc 0 2.725 1.833", "Sc 1.95 -2.133 -1.826", "Sc -1.95 -2.133 -1.826", "Sc 1.978 -2.189 1.827", "Sc -1.978 -2.189 1.827", "Sc 0 0.029 -3.618", "Sc 0 0.002 3.681", "Sc -4.015 0.016 0.001", "Sc 4.015 0.016 0.001", "Si 0 -2.774 3.658", "Si 0 -2.861 -3.711", "Si 2.006 2.165 3.661", "Si -2.006 2.165 3.661", "Si 2.015 2.201 -3.667", "Si -2.015 2.201 -3.667", "Si 0 -4.429 1.876", "Si 0 -4.49 -1.812"]}, "O bound to a vacancy on the Si site": {"place in the crystal, Å": [-1.995, 0.797, -2.749], "nearest atoms, from there": ["O 0.617 0.959 0", "Si -0.04 -1.611 1.831", "Si -0.04 -1.611 -1.831", "Sc 1.805 0.61 -1.656", "Sc 1.805 0.61 1.656", "Sc -1.932 0.555 -1.827", "Sc -1.932 0.555 1.827", "Sc 0.055 2.833 0", "Sc 1.947 -2.218 0", "Sc -1.983 -2.211 0", "Si -0.003 -0.017 -3.664", "Si -0.003 -0.017 3.664", "Si -3.916 -0.008 0", "Si 3.952 0.001 0", "Si -1.967 3.346 -1.832", "Si -1.967 3.346 1.832", "Si 2.016 3.406 -1.843", "Si 2.016 3.406 1.843", "Sc 0.007 2.779 -3.692", "Sc 0.007 2.779 3.692", "Si 3.953 -1.596 1.824", "Si 3.953 -1.596 -1.824", "Si -3.976 -1.604 1.835", "Si -3.976 -1.604 -1.835", "Sc 1.956 -2.177 3.651", "Sc 1.956 -2.177 -3.651"]}}, "run_times": ["r²SCAN relaxation of the perfect crystal in our DFT code (4 atoms): 29 s on 8 vCPUs (AMD EPYC).", "r²SCAN relaxations from several starts, without symmetry, in our DFT code, 5 runs (64 to 65 atoms): 326 to 3,237 s each on 16 vCPUs (AMD EPYC, Intel Xeon, Intel Xeon 6975P-C).", "r²SCAN search for lower electronic states in our DFT code, 3 runs (64 to 65 atoms): 283 to 676 s each on 16 vCPUs (AMD EPYC, Intel Xeon 6975P-C).", "PBEsol stresses of the perfect crystal, for its volume, in our DFT code (4 atoms): 46 s on 8 vCPUs (AMD EPYC).", "PBEsol search for lower electronic states in our DFT code, 3 runs (64 to 65 atoms): 205 to 868 s each on 16 vCPUs (AMD EPYC, Intel Xeon, Intel Xeon 6975P-C).", "RPBE stresses of the perfect crystal, for its volume, in our DFT code (4 atoms): 41 s on 8 vCPUs (AMD EPYC).", "RPBE search for lower electronic states in our DFT code, 3 runs (64 to 65 atoms): 176 to 682 s each on 16 vCPUs (AMD EPYC, Intel Xeon, Intel Xeon 6975P-C).", "r²SCAN relaxation in our DFT code, 5 runs (192 to 193 atoms): 418 to 717 s each on 16 vCPUs (AMD EPYC, Intel Xeon, Intel Xeon 6975P-C).", "r²SCAN residual resistivity in our DFT code, 8 runs (64 to 193 atoms): 88 to 1,141 s each on 16 vCPUs (AMD EPYC, AMD EPYC 9755, Intel Xeon, Intel Xeon 6975P-C).", "PBEsol residual resistivity in our DFT code, 3 runs (192 to 193 atoms): 292 to 569 s each on 16 vCPUs (AMD EPYC, Intel Xeon 6975P-C).", "RPBE residual resistivity in our DFT code, 3 runs (192 to 193 atoms): 329 to 878 s each on 16 vCPUs (AMD EPYC, Intel Xeon, Intel Xeon 6975P-C).", "LAK stresses of the perfect crystal, for its volume, in our DFT code (4 atoms): 47 s on 8 vCPUs (AMD EPYC).", "LAK residual resistivity in our DFT code, 3 runs (192 to 193 atoms): 358 to 693 s each on 16 vCPUs (AMD EPYC, Intel Xeon 6975P-C).", "r²SCAN single point on the perfect supercell in our DFT code, 2 runs (64 to 192 atoms): 16 to 95 s each on 16 vCPUs (AMD EPYC, Intel Xeon).", "PBEsol single point on the perfect supercell in our DFT code (192 atoms): 55 s on 16 vCPUs (Intel Xeon 6975P-C).", "RPBE single point on the perfect supercell in our DFT code (192 atoms): 65 s on 16 vCPUs (Intel Xeon 6975P-C).", "r²SCAN stresses of the perfect crystal, for its volume, in our DFT code (4 atoms): 31 s on 8 vCPUs (AMD EPYC).", "r²SCAN relaxation in our DFT code, in which at least one calculation stopped for want of memory: 925 s on 16 vCPUs (Intel Xeon).", "r²SCAN relaxation in our DFT code (192 atoms): 44 s on one H100."]}